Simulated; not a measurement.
{"fragment": "CH3CH2C", "formula": "C3H5", "face": "Mo(321)", "about": "Part of a network of reactions for the thermal atomic layer deposition of Mo on itself. The slab was cut from the crystal at rev-vdW-DF2's lattice (a = 3.149 Å), and is 8.2 Å thick, with its lowest 45% of atoms held. It has narrow (110) terraces, between close-packed steps. In rev-vdW-DF2's tests of this slab with Cl, CO and an adatom, a finer k-mesh than the energies' moved an energy of adsorption by up to 0.02 eV (0.9%), a wider cell (where the site was the same) by 0.010 eV (0.5%), and more held layers by 0.007 eV (0.4%), where the percentages are of those energies' mean size.", "method": "Plane-wave PAW DFT. rev-vdW-DF2 made the structures and vibrations, from starts that learned potentials proposed, and r²SCAN+rVV10, optB88-vdW and RPBE are single points on those structures. optB88-vdW is close kin to rev-vdW-DF2, so their agreement shows little, and RPBE has no dispersion, so it binds large fragments too weakly. A star marks what is adsorbed. Each fragment is alone in its cell on a clean face, where a film that grows is crowded and rough. Energies are electronic, with no zero-point energy unless they say so. The slab is Mo66, with its lowest 30 atoms held, in a cell of 1.11 nm² by 25 Å, with a dipole correction. Its k-mesh is 2×2 shifted for structures and 3×3 for energies, which are extrapolated from a Gaussian smearing of 0.2 eV. Each energy had a search for lower electronic states. rev-vdW-DF2's also tested for a magnet, and the other methods have spin only where it found one. Free molecules and solids were relaxed in rev-vdW-DF2 too, in cells and meshes of their own, and each method has one cutoff for them and the slab. Atoms count as bonded within 1.22 times the sum of their covalent radii plus 0.1 Å, and hollows of different stacking aren't told apart. Wavenumbers are with the slab held still, so by the reduced mass the stretch of a bond to one of its atoms is too low, by up to about half where that atom is much the lighter.", "search": "The learned potential PET-MAD relaxed 112 starts, which were made by docking it at random sites. It then tried 64 changes to the lowest. Another learned potential relaxed 144 more starts. DFT relaxed 5 of the proposed structures.", "known_errors": ["Against 9 binding energies of H, O and small molecules on Ru, Rh and Ir, derived from measurements, the mean absolute error was 0.33 eV (29% of the mean size) in rev-vdW-DF2, 0.49 (43%) in r²SCAN+rVV10, 0.33 (29%) in optB88-vdW and 0.29 (25%) in RPBE. In rev-vdW-DF2, all of them were too strong. RPBE's error is mostly that of NH₃ and two alkanes, which it binds too weakly or not at all. In rev-vdW-DF2, 7 differences between them of over 0.2 eV (0.61 on average) were 25% off, and 100% had the right sign. So rev-vdW-DF2 missed our pass mark (0.2 eV and 25%, with differences under 50% off and 85% right in sign). Trends between faces are barely tested. No measured case had a halogen, a precursor or a large ligand, or was on Mo or a compound.", "A random 75 early fragments were searched again, about three times as hard and from another seed. In rev-vdW-DF2 that found a state over 0.1 eV lower (3% of a mean formation energy) in 6 of them, by at most 0.8 eV. The larger ones among them had had about 50 to 65 starts on PET-MAD, where later ones have 112."], "formation_energy_eV": {"reaction": "3 CH4(g) → CH3CH2C* + 3.5 H2(g)", "rev-vdW-DF2": 1.33, "r²SCAN+rVV10": 1.49, "optB88-vdW": 1.4, "RPBE": 2.51, "range": "1.18 eV, 70% of their mean size (0.16 eV without RPBE)", "signs": "agree"}, "in_rev-vdW-DF2": {"bonded": "C to 4 Mo; C to 1 Mo; H to 1 Mo", "bonds_to_the_slab_Å": {"C1–Mo(s)": [2.18, 2.2, 2.21, 2.23], "C2–Mo(s)": [2.54], "H3–Mo(s)": [2.05]}, "own_bonds_Å": {"C1–C2": 1.51, "C2–H3": 1.17, "C2–H4": 1.1, "C2–C5": 1.53, "C5–H6": 1.1, "C5–H7": 1.1, "C5–H8": 1.1}, "bader_charge_e": -0.99, "bader_charges_e": {"C1": -0.94, "C2": 0.01, "H3": -0.1, "H4": 0.03, "C5": 0.02, "H6": 0.0, "H7": -0.01, "H8": 0.01}, "work_function_eV": {"clean": 4.45, "with_it": 4.16}, "d_band_centre_of_the_bonded_atoms_when_clean_eV": -0.2, "largest_move_of_a_slab_atom_Å": 0.18, "wavenumbers_cm-1": "85 116 178 230 256 319 403 497 722 897 1022 1029 1048 1222 1260 1347 1409 1427 1458 2194 2888 2938 2962 3005", "poses_and_their_eV_above_it_on_the_structures_mesh": [["C to 4 Mo; C to 1 Mo; H to 1 Mo", 0.0], ["C to 4 Mo; C to 1 Mo; H to 1 Mo", 0.03], ["C to 4 Mo; C to 1 Mo; H to 1 Mo", 0.06], ["C to 4 Mo; C to 1 Mo; H to 1 Mo", 0.11], ["C to 4 Mo", 0.36]], "structure_Å": "C1 0.00 0.00 0.19; C2 -0.23 -0.17 1.67; H3 -0.99 -1.04 1.91; H4 0.69 -0.50 2.18; C5 -0.85 1.04 2.38; H6 -0.16 1.89 2.32; H7 -1.80 1.34 1.89; H8 -1.06 0.82 3.44; Mo(s) 0.79 -1.23 -1.46; Mo(s) -1.30 0.69 -1.45; Mo(s) 1.61 1.18 -0.68; Mo(s) -1.17 -1.89 0.06"}, "run_times": ["a search for a fragment's poses with the learned potential PET-MAD (74 atoms): 427 s on 16 vCPUs (Intel Xeon).", "relaxations with a learned potential, and not DFT (74 atoms): 27 s on one shared H100.", "rev-vdW-DF2 relaxation of a slab, 6 runs (66 to 74 atoms): 29 to 765 s each on 16 vCPUs (AMD EPYC, Intel Xeon).", "rev-vdW-DF2 single point on a slab, with a search for lower electronic states, 3 runs (66 to 74 atoms): 16 to 1,035 s each on 16 vCPUs (AMD EPYC, Intel Xeon).", "r²SCAN+rVV10 single point on a slab, with a search for lower electronic states, 2 runs (66 to 74 atoms): 117 to 562 s each on 16 vCPUs (AMD EPYC, Intel Xeon).", "optB88-vdW single point on a slab, with a search for lower electronic states, 2 runs (66 to 74 atoms): 36 to 62 s each on 16 vCPUs (AMD EPYC).", "RPBE single point on a slab, with a search for lower electronic states, 2 runs (66 to 74 atoms): 34 to 55 s each on 16 vCPUs (AMD EPYC).", "rev-vdW-DF2 force constants of an adsorbate by finite differences in the DFT code, 2 runs (74 atoms): 319 to 429 s each on 16 vCPUs (AMD EPYC)."]}